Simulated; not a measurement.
{"formula": "BeB12C2", "space_group": "R-3m", "property": "relaxed structure and formation energy", "method": {"name": "r²SCAN", "program": "dft", "known_error": "On alloys and other crystals with few anions or none in our tests, it missed measured formation enthalpies by 0.05 eV per atom and volumes by 1.5% on average. Its competing phases and elements may have used one too. Put on one zero, their energies agreed within 0.13 meV per atom in nine of ten, but about one magnetic run in fifty ended in another state."}, "notes": ["A learned potential took the relaxation's first steps, and DFT finished it. No distortion of lower symmetry was looked for, except any that an order of spins or orbitals brings, so the crystal may be unstable against one.", "The hull is built from a list of measured and predicted phases of these elements, in the same method. Most of those were relaxed by a learned potential and then loosely by DFT, which in a few left the potential's cell as it was.", "A label such as B1 counts that element's sites, in the structure's order.", "Our list of phases has no other structure of this formula, so none was compared.", "Its gap is called direct or indirect in the zone of the magnetic cell, which is twice as large as the crystal's primitive cell and folds its bands.", "r²SCAN can choose the wrong magnetic order, or give one to a crystal that really has none."], "caution": "Some of these results are doubtful; see the notes after them.", "values": {"formation_energy_eV_per_atom": -0.058, "energy_above_hull_meV_per_atom": 97, "cohesive_energy_eV_per_atom": 6.28, "band_gap_eV": 0.33, "gap_is_direct": false, "least_direct_gap_eV": 0.43, "density_g_per_cm3": 2.43, "volume_Å3_per_atom": 7.42, "magnetic_order": "antiferromagnetic", "kind_of_order_is_decided_in_this_method": true, "net_moment_μB_per_formula_unit": 0.0, "dimensions_of_bonding": 3, "is_polar": false, "nearest_neighbours_Å": {"B–C": 1.56, "Be–C": 1.66, "B–B": 1.73}, "neighbours": {"Be": "2 C at 1.66 Å (180° apart)", "B1": "6 B at 1.73 to 1.84 Å", "B2": "1 C at 1.56 Å and 5 B (2 at 1.77, 1 at 1.80 and 2 at 1.82 Å)", "C": "3 B at 1.56 Å and 1 Be at 1.66 Å"}, "lowest_mixture_of_other_formulas": [{"formula": "BeB6C", "space_group": "C2/m", "share_of_atoms": 0.4, "formation_energy_eV_per_atom": -0.191, "structure_is_from": "our own calculations"}, {"formula": "B4C", "space_group": "Cm", "share_of_atoms": 0.375, "formation_energy_eV_per_atom": -0.127, "structure_is_from": "the Materials Project"}, {"formula": "Be2B24C", "space_group": "C222", "share_of_atoms": 0.225, "formation_energy_eV_per_atom": -0.137, "structure_is_by_analogy": true}], "energy_above_that_mixture_meV_per_atom": 97}, "structure": {"cell": {"a": 5.594, "c": 12.324}, "sites": [["Be", "3a", 0, 0, 0], ["B", "18h", 0.1097, 0.8903, 0.3872], ["B", "18h", 0.1612, 0.8388, 0.1422], ["C", "6c", 0, 0, 0.1349]], "relaxed_in": "r²SCAN", "before_relaxation": {"source": "a calculated one from the Materials Project", "space_group": "R-3m", "cell": {"a": 5.602, "c": 12.375}, "sites": [["Be", "3a", 0, 0, 0], ["B", "18h", 0.11, 0.89, 0.3873], ["B", "18h", 0.1609, 0.8391, 0.1424], ["C", "6c", 0, 0, 0.1348]]}}, "notes_on_the_results": {"notes": ["The formation energy is relative to hcp Be, α-rhombohedral B and graphite.", "The relaxed crystal is itself among the listed phases, one from the Materials Project, and the Materials Project or the COD lists a sample in its space group.", "In r²SCAN, a gap as narrow as this crystal's is often half the real one, or less."]}, "run_times": {"relaxation_and_ground_state": ["r²SCAN single point, 8 runs (15 atoms): from 6 s (80 k-points, spin-polarised) to 12 s (7×7×7 k-mesh, spin-polarised, light settings) on 4 vCPUs (AMD EPYC), summing to 71 s.", "r²SCAN single point, 7 runs (30 atoms, spin-polarised): from 8 s (200 k-points, light settings) to 13 s (216 k-points, light settings) on 16 vCPUs (AMD EPYC), summing to 76 s.", "r²SCAN relaxation, 3 runs (spin-polarised, 6 steps): from 10 s to 12 s (both of those: 15 atoms, 7×7×7 k-mesh) on 16 vCPUs (AMD EPYC), summing to 33 s.", "r²SCAN single point with band energies, 2 runs (30 atoms, 196 k-points, spin-polarised): 11 s (bands at 36 k-points) and 18 s (bands at 70 k-points) on 16 vCPUs (AMD EPYC).", "Together these used 42 vCPU-minutes."]}}